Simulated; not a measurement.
{"formula": "BiIn2S4", "space_group": "Imma", "property": "band gap", "method": {"name": "HSE06, without phonons or spin–orbit coupling, but for the values that name the coupling", "program": "dft", "known_error": "In our tests HSE06 closed several narrow gaps, of up to 0.3 eV, and an optical one of 0.75 eV. A zero can also be false where the real crystal has a lower symmetry."}, "notes": ["The calculation keeps the crystal's symmetry, so it could miss a gap that needs orbitals or charges to order, or atoms to pair.", "The remaining notes are on the crystal's structure and ground state.", "Another structure of this formula, one built by analogy with a form of BiGa₂S₄, in space group P4/nnc, lies 79 meV per atom below the crystal."], "values": {"band_gap_eV": 0.0, "band_gap_with_spin_orbit_eV": 0.0}, "structure": {"cell": {"a": 7.875, "b": 8.095, "c": 11.25}, "sites": [["Bi", "4a", 0, 0, 0], ["In", "4c", 0.25, 0.25, 0.25], ["In", "4e", 0, 0.25, 0.6342], ["S", "8h", 0, 0.024, 0.2501], ["S", "8i", 0.2487, 0.25, 0.0102]], "relaxed_in": "r²SCAN+rVV10", "starting_structure": "a calculated one from the Alexandria database"}, "ground_state": {"method": "r²SCAN+rVV10", "program": "dft", "energy_above_hull_meV_per_atom": 120, "band_gap_eV": 0.0, "band_gap_with_spin_orbit_eV": 0.0, "magnetic_order": "none"}, "notes_on_the_results": {"notes": ["When HSE06 is made self-consistent with spin–orbit coupling, there is still no gap.", "The remaining notes are on the crystal's structure and ground state.", "Spin–orbit coupling takes the ground state's density of states at the Fermi level from 0.25 to 0.30 per eV per atom."]}, "run_times": {"this_property": ["HSE06 single point with band energies (14 atoms, 48 k-points, bands at 4 k-points): 5.5 min on 16 vCPUs (Intel Xeon Platinum 8259CL).", "r²SCAN+SOC single point with band energies (14 atoms, 72 k-points, with a search for the band edges over many further k-points): 19 s on 16 vCPUs (AMD EPYC).", "HSE06+SOC single point with band energies (14 atoms, 48 k-points, bands at 2 k-points): 11 min on 32 vCPUs (AMD EPYC).", "r²SCAN single point (14 atoms, 3×3×3 k-mesh): 8 s on 4 vCPUs (AMD EPYC).", "r²SCAN single point (14 atoms, 288 k-points): 7 s on 16 vCPUs (AMD EPYC).", "r²SCAN single point with band energies (14 atoms, 5×5×5 k-mesh, bands at 102 k-points): 12 s on 16 vCPUs (AMD EPYC).", "Together these used 7.7 vCPU-hours."]}}